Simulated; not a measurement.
{"formula": "HgCrTeO6", "space_group": "C2/c", "property": "magnetic ground state among collinear orders", "method": {"name": "r²SCAN", "program": "dft", "known_error": "On insulators without a U in our tests, it told rightly whether a magnet has a net moment or is an antiferromagnet in 124 of 135, missed measured ordered moments by 0.4 μB on average, and gave an order to 9 of 22 that really have none. Its competing phases and elements may have used any of our builds. Put on one zero, their energies agreed within 0.13 meV per atom in nine of ten, but about one magnetic run in fifty ended in another state."}, "notes": ["The moments are spins alone, and a site's is that within a sphere whose radius is about 0.4 of its atom's shortest bond.", "A label such as O3 counts that element's sites, in the structure's order.", "The values with spin–orbit coupling rest on a further run, with no atom moved and the spins started along c. All the others leave it out."], "caution": "Some of these results are doubtful; see the notes after them.", "values": {"magnetic_order": "antiferromagnetic", "kind_of_order_is_decided_in_this_method": true, "net_moment_μB_per_formula_unit": 0.0, "site_moments_μB": {"Cr": [1.65, -1.65], "O3": [0.05, -0.05]}, "with_spin_orbit": {"sizes_of_spin_moments_μB": {"Cr": 1.65}}, "without_it_on_the_same_k_points": {"sizes_of_spin_moments_μB": {"Cr": 1.65}}, "list_of_orders": [{"order": "the ground state's order (spins opposed in all of the Cr–Cr pairs at 5.09 Å, half at 5.19 Å, none at 5.54 Å and half at 6.24 Å)", "energy_meV_per_magnetic_atom": -5.4}, {"order": "spins opposed in all of the Cr–Cr pairs at 5.09 Å, half at 5.19 Å, half at 5.54 Å and none at 6.24 Å", "energy_meV_per_magnetic_atom": -5.4}, {"order": "spins opposed in all of the Cr–Cr pairs at 5.09 Å, half at 5.19 Å, half at 5.54 Å and all at 6.24 Å", "energy_meV_per_magnetic_atom": -5.2}, {"order": "spins opposed in all of the Cr–Cr pairs at 5.09 Å, half at 5.19 Å, all at 5.54 Å and half at 6.24 Å", "energy_meV_per_magnetic_atom": -5.2}, {"order": "parallel spins", "energy_meV_per_magnetic_atom": 0}]}, "structure": {"cell": {"a": 5.089, "b": 9.047, "c": 10.217, "beta": 96.16}, "sites": [["Hg", "4a", 0, 0, 0], ["Cr", "4e", 0, 0.3021, 0.25], ["Te", "4e", 0, 0.6217, 0.25], ["O", "8f", 0.1047, 0.4563, 0.1472], ["O", "8f", 0.1695, 0.1478, 0.1387], ["O", "8f", 0.1841, 0.2411, 0.6489]], "relaxed_in": "r²SCAN", "starting_structure": "a calculated one from the Open Quantum Materials Database"}, "ground_state": {"method": "r²SCAN", "program": "dft", "energy_above_hull_meV_per_atom": 12}, "notes_on_the_results": {"notes": ["By their coarse meshes of k-points, the list's energies can be several meV off.", "The crystal's relaxation moved far from the starting structure.", "Spins are opposed in all of the Cr–Cr pairs at 5.09 Å and in half at 5.19 Å. The spins form alternating (1 1 −1) layers, 4.2 Å apart.", "This is the lowest state found from 11 collinear starts. The list's distances and energies, per Cr, are from rougher runs with fewer k-points, on the structure relaxed from parallel spins. With the full k-points, and relaxed only where that promised a gain, this state lies 5.4 meV per Cr below parallel spins. Relaxing this order promised next to no gain, so its structure is the one to which the parallel start relaxed. The list leaves out further states, from −2.5 up.", "Without a U, the gap in r²SCAN of a compound with moments on an open d shell can be several times too narrow."]}}